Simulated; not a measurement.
{"formula": "Y2NiIr3Ga4", "space_group": "P-4m2", "property": "relaxed structure and formation energy", "method": {"name": "r²SCAN", "program": "our DFT code", "known_error": "On alloys and other crystals with few anions or none in our tests, it missed measured formation enthalpies by 0.05 eV per atom and volumes by 1.5% on average. Its competing phases and elements may have used any of our builds. Put on one zero, their energies agreed within 0.13 meV per atom in nine of ten, but about one magnetic run in fifty ended in another state."}, "notes": ["A learned potential took the relaxation's first steps, and DFT finished it. No distortion of lower symmetry was looked for, except any that an order of spins or orbitals brings, so the crystal may be unstable against one.", "The values with spin–orbit coupling rest on a further run, with no atom moved. All the others leave it out. In our tests on six compounds, our DFT code and VASP differed by 0.01 eV per atom on average in the coupling's effect on the formation energy.", "The hull is built from a list of measured and predicted phases of these elements, in the same method. Most of those were relaxed by a learned potential and then loosely by DFT, which in a few left the potential's cell as it was.", "In our tests the cohesive energies of 22 transition metals missed by 0.4 eV per atom on average, and a compound carries its elements' errors in proportion.", "The states at the Fermi level are averaged over about 0.1 eV.", "A label such as Ir1 counts that element's sites, in the structure's order.", "The formation energy is relative to hcp Y (ferromagnetic in r²SCAN, unlike the real metal; the moments lower that metal by about 40 meV per Y atom), ferromagnetic fcc Ni, fcc Ir and α-Ga.", "Our list of phases has no other structure of this formula, so none was compared."], "values": {"formation_energy_eV_per_atom": -0.753, "energy_above_hull_meV_per_atom": 28, "cohesive_energy_eV_per_atom": 5.31, "band_gap_eV": 0.0, "states_at_fermi_level_per_eV_per_atom": 0.44, "unenhanced_sommerfeld_coefficient_mJ_per_K2_per_mol_of_atoms": 1.03, "density_g_per_cm3": 10.39, "volume_Å3_per_atom": 17.45, "magnetic_order": "none", "formation_energy_with_spin_orbit_eV_per_atom": -0.742, "band_gap_with_spin_orbit_eV": 0.0, "states_at_fermi_level_with_spin_orbit_per_eV_per_atom": 0.46, "dimensions_of_bonding": 3, "is_polar": false, "nearest_neighbours_Å": {"Ir–Ga": 2.43, "Ni–Ga": 2.43, "Y–Ir": 3.13}, "neighbours": {"Y": "6 Ir (4 at 3.13 and 2 at 3.28 Å), 8 Ga (4 at 3.13 and 4 at 3.39 Å) and 2 Ni at 3.28 Å", "Ni": "4 Ga at 2.43 Å, 4 Ir at 2.87 Å and 4 Y at 3.28 Å [distorted cuboctahedron]", "Ir1": "4 Ga at 2.43 Å, 4 Ni at 2.87 Å and 4 Y at 3.28 Å [distorted cuboctahedron]", "Ir2": "5 Ga (1 at 2.47 and 4 at 2.52 Å) and 4 Y at 3.13 Å", "Ga1 and Ga2": "4 Ir at 2.52 Å, 4 Ga at 2.87 Å and 4 Y at 3.39 Å [distorted cuboctahedron]", "Ga3": "2 Ni at 2.43 Å, 3 Ir (2 at 2.43 and 1 at 2.47 Å) and 4 Y at 3.13 Å"}, "lowest_mixture_of_other_formulas": [{"formula": "Y2Ir3Ga5", "space_group": "Ibam", "share_of_atoms": 0.6, "formation_energy_eV_per_atom": -0.843, "structure_is_from": "Alexandria"}, {"formula": "Ni5Ga3", "space_group": "Cmmm", "share_of_atoms": 0.16, "formation_energy_eV_per_atom": -0.359, "structure_is_from": "the Materials Project"}, {"formula": "YIr2", "space_group": "Fd-3m", "share_of_atoms": 0.12, "formation_energy_eV_per_atom": -0.872, "structure_is_from": "the Materials Project"}, {"formula": "YIrGa", "space_group": "Pnma", "share_of_atoms": 0.12, "formation_energy_eV_per_atom": -0.944, "structure_is_from": "the Materials Project"}], "energy_above_that_mixture_meV_per_atom": 28}, "structure": {"cell": {"a": 4.066, "c": 10.558}, "sites": [["Y", "2g", 0, 0.5, 0.2433], ["Ni", "1a", 0, 0, 0], ["Ir", "1b", 0.5, 0.5, 0], ["Ir", "2g", 0, 0.5, 0.6403], ["Ga", "1c", 0.5, 0.5, 0.5], ["Ga", "1d", 0, 0, 0.5], ["Ga", "2g", 0, 0.5, 0.8742]], "relaxed_in": "r²SCAN", "before_relaxation": {"source": "a calculated one from the Alexandria database", "space_group": "P-4m2", "cell": {"a": 4.116, "c": 10.591}, "sites": [["Y", "2g", 0, 0.5, 0.244], ["Ni", "1a", 0, 0, 0], ["Ir", "1b", 0.5, 0.5, 0], ["Ir", "2g", 0, 0.5, 0.6407], ["Ga", "1c", 0.5, 0.5, 0.5], ["Ga", "1d", 0, 0, 0.5], ["Ga", "2g", 0, 0.5, 0.8742]]}}, "notes_on_the_results": {"notes": ["No lower state came from starting with parallel or opposed spins."]}, "run_times": {"relaxation_and_ground_state": ["The learned potential PET-OMat, first guess at the structure, which DFT may not use (10 atoms): 9 s on 4 vCPUs (AMD EPYC).", "Our DFT code, r²SCAN single point, 10 runs: from 12 s (10 atoms, 196 k-points, light settings) to 66 s (20 atoms, 98 k-points, spin-polarised, light settings) on 4 vCPUs (AMD EPYC), summing to 4.8 min.", "Our DFT code, r²SCAN single point, 2 runs (20 atoms, 108 k-points, spin-polarised, light settings): 22 to 29 s each on 16 vCPUs (AMD EPYC).", "Our DFT code, r²SCAN relaxation (10 atoms, 256 k-points, 7 steps): 16 s on 16 vCPUs (AMD EPYC).", "Our DFT code, r²SCAN single point with band energies (10 atoms, 256 k-points, bands at 126 k-points): 17 s on 16 vCPUs (AMD EPYC).", "Our DFT code, r²SCAN single point with density of states (10 atoms, 147 k-points, 1,176-point k-mesh for the density of states): 43 s on 4 vCPUs (AMD EPYC).", "Our DFT code, r²SCAN+SOC single point with density of states (10 atoms, 147 k-points, 1,176-point k-mesh for the density of states): 38 s on 16 vCPUs (AMD EPYC).", "Together these used 55 vCPU-minutes."]}}